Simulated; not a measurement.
{"formula": "SrHgO2", "space_group": "R-3m", "property": "electric field gradients and quadrupole couplings", "method": {"name": "r²SCAN", "program": "dft", "known_error": "These runs use's own PAW data, which differ from the ground state's."}, "notes": ["The gradients are for atoms at rest. Vzz is the tensor's principal value of largest size. A coupling is the size of eQVzz/h, for the isotope's tabulated quadrupole moment Q (Stone, IAEA, INDC(NDS)-0833, 2021).", "Spin–orbit coupling is left out, which can move the gradients at and beside Hg. In our tests it moved some heavy elements' by next to nothing, and Bi's in Bi₂Se₃ by over half.", "We haven't compared a gradient at Hg with measurement, so the known error doesn't cover it.", "The remaining notes are on the crystal's structure and ground state.", "A measured crystal that otherwise matches it is reported with a distortion to a lower symmetry, which the calculated one lacks.", "The gap in r²SCAN is typically 20 to 30% too narrow, by our tests."], "structure": {"cell": {"a": 3.833, "c": 19.06}, "sites": [["Sr", "3a", 0, 0, 0], ["Hg", "3b", 0, 0, 0.5], ["O", "6c", 0, 0, 0.3969]], "relaxed_in": "r²SCAN", "starting_structure": "a calculated one from the Materials Project"}, "values": {"sites": {"Sr": {"Vzz_1e21_V_per_m2": 5.6, "asymmetry": 0.0, "isotope": "87Sr", "quadrupole_coupling_size_MHz": 41.3, "highest_NQR_line_MHz": 6.89}, "Hg": {"Vzz_1e21_V_per_m2": -78.4, "asymmetry": 0.0, "Vzz_axis": "along c (towards a neighbouring O)", "isotope": "201Hg", "quadrupole_coupling_size_MHz": 734, "highest_NQR_line_MHz": 367}, "O": {"Vzz_1e21_V_per_m2": 13.4, "asymmetry": 0.0, "isotope": "17O", "quadrupole_coupling_size_MHz": 8.27, "highest_NQR_line_MHz": 2.48}}}, "ground_state": {"method": "r²SCAN", "program": "dft", "energy_above_hull_meV_per_atom": 0, "magnetic_order": "none"}, "run_times": {"this_property": ["r²SCAN single point with electric field gradients (4 atoms, 500 k-points): 7 s on 4 vCPUs (Intel Xeon)."]}}